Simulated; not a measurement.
{"formula": "CaMgSnO4", "space_group": "Imma", "property": "dielectric response", "method": {"name": "r²SCAN perturbation theory, at 0 K", "program": "dft", "known_error": "In our tests against measurements, in r²SCAN, electronic permittivities of main-group and closed-shell compounds were typically 4% too high (65 crystals), and static ones under 20 were 4% off (85, mostly measured at room temperature)."}, "notes": ["The indices and the reflectance, at normal incidence, hold well below the gap and above the vibrations, and the polarisability is by Clausius and Mossotti's relation. A single permittivity is a mean over directions, and the single index and the reflectance follow from the mean electronic permittivity. The principal indices are listed lowest first, and the birefringence is their spread.", "Tensors have x along a and y in the plane of a and b, and a Born tensor is that of the atom at its site's listed position, with a row for each direction of the field. An element's sites are numbered in the structure's order.", "The listed frequencies are harmonic, at Γ and transverse, with each degenerate set given once. Stability away from Γ wasn't calculated.", "The values leave out spin–orbit coupling.", "The remaining notes are on the crystal's structure and ground state.", "The gap in r²SCAN is typically 20 to 30% too narrow, by our tests."], "values": {"static_permittivity": 8.91, "electronic_permittivity": 3.34, "ionic_permittivity": 5.57, "refractive_index": 1.83, "principal_refractive_indices": [1.772, 1.834, 1.875], "birefringence": 0.103, "reflectance_below_the_gap": 0.086, "electronic_polarisability_Å3_per_formula_unit": 9.58, "static_permittivity_tensor": [[8.7, 0, 0], [0, 9.56, 0], [0, 0, 8.46]], "electronic_permittivity_tensor": [[3.14, 0, 0], [0, 3.52, 0], [0, 0, 3.36]], "born_charges_e": [{"site": "Ca", "mean": 2.35, "tensor": [[2.49, 0, 0], [0, 2.16, 0], [0, 0, 2.39]]}, {"site": "Mg", "mean": 2.02, "tensor": [[2.07, 0, 0.5], [0, 1.98, 0], [0.63, 0, 2.0]]}, {"site": "Sn", "mean": 3.67, "tensor": [[2.9, 0, 0], [0, 4.54, 0.13], [0, 0.12, 3.58]]}, {"site": "O1", "mean": -1.94, "tensor": [[-1.6, 0, 0], [0, -1.99, 0.17], [0, 0.17, -2.23]]}, {"site": "O2", "mean": -2.08, "tensor": [[-2.13, 0, 0.14], [0, -2.35, 0], [0.15, 0, -1.76]]}], "infrared_active_frequencies_cm-1": [134, 168, 176, 183, 202, 252, 300, 329, 342, 355, 363, 385, 390, 420, 433, 481, 521, 559, 567, 634], "permittivity_that_each_adds": [0.05, 0.01, 0.07, 0.12, 0.43, 0.07, 0.0, 0.86, 0.92, 0.21, 0.3, 1.58, 0.12, 0.04, 0.04, 0.0, 0.38, 0.28, 0.04, 0.05], "other_optical_frequencies_cm-1": [130, 191, 193, 194, 249, 267, 278, 327, 344, 349, 367, 438, 453, 487, 497, 511, 524, 601, 658], "highest_polar_longitudinal_frequency_cm-1": 701}, "structure": {"cell": {"a": 6.365, "b": 6.393, "c": 9.001}, "sites": [["Ca", "4e", 0, 0.25, 0.6356], ["Mg", "4c", 0.25, 0.25, 0.25], ["Sn", "4a", 0, 0, 0], ["O", "8h", 0, 0.0309, 0.2253], ["O", "8i", 0.2171, 0.25, 0.0088]], "relaxed_in": "r²SCAN", "starting_structure": "a calculated one from the Alexandria database"}, "ground_state": {"method": "r²SCAN", "program": "dft", "energy_above_hull_meV_per_atom": 68, "magnetic_order": "none"}, "notes_on_the_results": {"notes": ["Of the 5.57 that the ions add to the mean permittivity, 1.58 comes from the vibration at 385 cm⁻¹ (kinetic energy 61% O and 33% Mg), 0.92 from that at 342 cm⁻¹ (40% O, 38% Mg and 11% Sn) and 0.86 from that at 329 cm⁻¹ (71% Mg and 27% O). The lowest vibration that adds 0.1 or more is at 183 cm⁻¹ (44% Ca, 34% Sn and 15% O), and adds 0.12. The polar vibrations' mean frequency, weighted by what each adds and taken over inverse squares, is 326 cm⁻¹. That leaves out those under 176 cm⁻¹, which together add only 0.06.", "The lowest optical vibration's kinetic energy is 85% Sn, and the highest one's 100% O.", "The structure's symmetry forbids piezoelectricity."]}, "run_times": {"this_property": ["r²SCAN DFPT Γ-point phonons, permittivity and Born charges with their ground state (14 atoms, 48 k-points, further k-points of its own for the field's response): 28 s on 16 vCPUs (Intel Xeon)."]}}